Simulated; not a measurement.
{"formula": "CdZnSe2", "space_group": "P-4m2", "property": "band gap under pressure", "method": {"name": "r²SCAN+rVV10, from cells of slightly less and more volume with the shape and atoms relaxed, at 0 K", "program": "dft", "known_error": "In our tests of r²SCAN on nine mostly stiff crystals without moments, the gap's dE/d ln V was on average 1.0 eV from the measured one and its dE/dP 7 meV per GPa, though a soft crystal's error per GPa can be many times that."}, "notes": ["The remaining notes are on the crystal's structure and ground state.", "The gap in r²SCAN+rVV10 is typically 20 to 30% too narrow, by our tests."], "values": {"gap_slope_with_pressure_meV_per_GPa": 48.2, "gap_slope_with_log_volume_eV": -2.91, "least_direct_gap_slope_with_log_volume_eV": -2.91, "hydrostatic_bulk_modulus_GPa": 60.4}, "structure": {"cell": {"a": 4.125, "c": 5.939}, "sites": [["Cd", "1a", 0, 0, 0], ["Zn", "1c", 0.5, 0.5, 0.5], ["Se", "2g", 0, 0.5, 0.2739]], "relaxed_in": "r²SCAN+rVV10", "starting_structure": "a calculated one from the Materials Project"}, "ground_state": {"method": "r²SCAN+rVV10", "program": "dft", "energy_above_hull_meV_per_atom": 14, "band_gap_eV": 1.3, "magnetic_order": "none"}, "notes_on_the_results": {"notes": ["With 2% less and more volume (steps of 0.02 in ln V), and the shape and atoms relaxed, the pressure changes by +1.26 and −1.15 GPa, which is a bulk modulus of 60.4 GPa. Each 1% of volume changes a by 0.36% and c by 0.28%.", "The r²SCAN+rVV10 gap changes by +58 meV when squeezed and by −58 meV when stretched, so dE/d ln V is −2.91 eV and dE/dP is 48.2 meV per GPa.", "The gap stays direct, so the least direct gap has nearly the same slope.", "The remaining notes are on the crystal's structure and ground state.", "Another structure of this formula, one built by analogy in space group I-42d, lies 10 meV per atom below the crystal."]}, "run_times": {"this_property": ["r²SCAN+rVV10 relaxation in a fixed cell, 5 runs (4 atoms, 392 k-points): from 10 s (1 step) to 16 s (3 steps) on 4 vCPUs (AMD EPYC), summing to 65 s.", "r²SCAN+rVV10 single point with band energies, 3 runs (4 atoms, 96 k-points, bands at 64 k-points): 8 to 9 s each on 4 vCPUs (AMD EPYC), summing to 25 s.", "Together these used 6.0 vCPU-minutes."]}}